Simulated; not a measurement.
{"formula": "Ti4Pd2Pt3", "space_group": "C2/m", "property": "orbital make-up of the electronic states", "method": {"name": "r²SCAN, with Löwdin's projections of the states", "program": "our DFT code", "known_error": "In our tests on 61 crystals, our DFT code and VASP agreed within 0.05 eV on a centre and 1 point on a share nine times in ten, but another choice of orbitals often changes a share by 10 to 60% of itself, and typically moves a centre by 0.1 eV, or by 0.3 for an early metal's d and 0.7 for a metal's p."}, "notes": ["Our DFT code projects the states on free atoms' orbitals, made orthogonal by Löwdin's method, and our own script averages over energy, so counts and shares are approximate.", "A shell's centre is the mean energy of the middle 80% of its filled states, over all its element's atoms, and its marks are the means around their 10% and 90% points. Its count includes its share of the bonds, so a formally empty shell has one too.", "Energies are from the Fermi level, and states are counted down to −12 eV, or −17 for Ti 3d. A shell may have gaps between its marks, so its centre is a mean and needn't be a level. Weight in a distant band can pull a mark far out, and the centre too.", "Densities of states are of both spins, and are converged to about 5%, except beside narrow peaks and in dips. Those at the Fermi level are averaged over about 0.1 eV, so beside a steep edge they take in its tail.", "The rest of the states lies in shells that aren't named, such as most elements' outer s, or in no orbital, as between the atoms. Most metals' empty p shells aren't projected on, so their neighbours' counts and shares take in part of that weight.", "These states are calculated without spin–orbit coupling, which would split Pt 5d.", "The remaining notes are on the crystal's structure and ground state.", "r²SCAN can give a metal moments that are too large, or that the real one lacks, and can choose the wrong order."], "caution": "The crystal's structure or ground state is in some doubt; see the notes after the results.", "values": {"filled_shells": {"Ti 3d": {"electrons_per_atom": 2.8, "centre_eV": -2.18, "lower_mark_eV": -5.2, "upper_mark_eV": -0.3}, "Pd 4d": {"electrons_per_atom": 9.2, "centre_eV": -3.75, "lower_mark_eV": -5.4, "upper_mark_eV": -2.0}, "Pt 5d": {"electrons_per_atom": 8.9, "centre_eV": -3.97, "lower_mark_eV": -5.5, "upper_mark_eV": -2.1}}, "states_at_the_fermi_level_per_eV_per_atom": 0.61, "mean_states_per_eV_per_atom_in_ranges_from_the_fermi_level": {"−1.5 to 0 eV": 0.68, "−0.3 to 0 eV": 0.75, "0 to 0.3 eV": 0.67, "0 to 1.5 eV": 0.97}, "shares_at_the_fermi_level_percent": {"Ti 3d": 67, "Pt 5d": 10, "Pd 4d": 7, "the rest": 16}, "states_at_the_fermi_level_per_eV_per_atom_of_its_element": {"Ti 3d": 0.92, "Pd 4d": 0.2, "Pt 5d": 0.19}}, "structure": {"cell": {"a": 8.666, "b": 4.015, "c": 8.234, "beta": 104.07}, "sites": [["Ti", "4i", 0.0236, 0, 0.346], ["Ti", "4i", 0.335, 0, 0.111], ["Pd", "4i", 0.3323, 0, 0.7832], ["Pt", "2a", 0, 0, 0], ["Pt", "4i", 0.3373, 0, 0.4296]], "relaxed_in": "r²SCAN", "starting_structure": "a calculated one from the Alexandria database"}, "ground_state": {"method": "r²SCAN", "program": "our DFT code", "energy_above_hull_meV_per_atom": 54, "magnetic_order": "antiferromagnetic", "kind_of_order_is_decided_in_this_method": false}, "notes_on_the_results": {"notes": ["Within 1.5 eV of the Fermi level the density of states, per eV and atom and averaged over about 0.1 eV, is highest (1.32) at +1.20 eV. Within 1.5 eV of the Fermi level it is lowest (0.45) at the lower end of that range.", "The remaining notes are on the crystal's structure and ground state.", "The magnetic order is undecided, since the lowest states are too close to rank with confidence."]}, "run_times": {"this_property": ["Our DFT code, r²SCAN single point with density of states (18 atoms, 405 k-points, 2,312-point k-mesh for the density of states, spin-polarised): 7.4 min on 16 vCPUs (AMD EPYC)."]}}